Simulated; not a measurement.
{"formula": "Ca2Ir3Ge", "space_group": "R-3m", "property": "plasma frequency and Fermi velocity", "method": {"name": "r²SCAN", "program": "The DFT code and BoltzTraP2 26.3.1", "known_error": "In our tests on 28 metals, its plasma frequencies missed the measured ones by 13% in the median and were mostly too high, most of all in the magnets Fe and FeSn, at 1.7 and 2.6 times the measured."}, "notes": ["BoltzTraP2 interpolated the bands from 580 irreducible k-points. The sums over the Fermi surface are at 300 K, without spin–orbit coupling. The plasma frequency is Drude's, unscreened. All electrons are taken to have one mean free path λ, which isn't calculated. Correlations that make electrons heavier are left out."], "caution": "The crystal's structure or ground state is in some doubt; see the notes after the results.", "structure": {"cell": {"a": 5.496, "c": 12.188}, "sites": [["Ca", "6c", 0, 0, 0.3752], ["Ir", "9d", 0.5, 0, 0.5], ["Ge", "3a", 0, 0, 0]], "relaxed_in": "r²SCAN", "starting_structure": "a calculated one from the Alexandria database"}, "values": {"plasma_frequency_eV": 3.77, "rms_fermi_velocity_1e5_m_per_s": 4.06, "resistivity_times_mean_free_path_1e-16_ohm_m2": 15.2, "lowest_plasma_frequency_eV": 3.6, "highest_plasma_frequency_eV": 4.08, "resistivity_times_mean_free_path_along_best_axis_1e-16_ohm_m2": 14.6, "resistivity_times_mean_free_path_along_worst_axis_1e-16_ohm_m2": 15.5}, "ground_state": {"method": "r²SCAN", "program": "dft", "energy_above_hull_meV_per_atom": 53, "magnetic_order": "none"}, "notes_on_the_results": {"notes": ["The plasma frequency is 3.60 eV in the ab plane and 4.08 along c, with a root mean square of 3.77. On their own k-mesh, these sums have 0.58 states per eV and atom at the Fermi level.", "The resistivity times λ is 15.5 × 10⁻¹⁶ Ω m² in the ab plane and 14.6 along c, with a harmonic mean of 15.2.", "The remaining notes are on the crystal's structure and ground state.", "Spin–orbit coupling takes the ground state's density of states at the Fermi level from 0.59 to 0.86 per eV per atom. So large a change may come from a sharp peak, and is then unreliable."]}, "run_times": {"this_property": ["r²SCAN single point with band energies, 2 runs (6 atoms, 484 k-points): 9 s (bands at 85 k-points) and 17 s (bands at 231 k-points) on 4 vCPUs (AMD EPYC).", "r²SCAN single point with band energies, 3 runs (6 atoms, 484 k-points): from 9 s to 10 s (both of those: bands at 320 k-points) on 16 vCPUs (AMD EPYC), summing to 28 s.", "BoltzTraP2, band interpolation and Boltzmann transport, 3 runs (6 atoms, 6 bands): from 5 s (85 irreducible k-points) to 7 s (580 irreducible k-points) on 4 vCPUs (AMD EPYC), summing to 17 s.", "Together these used 10 vCPU-minutes."]}}